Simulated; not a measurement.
{"material": "amorphous SiO₂/largely crystalline HfO₂ with an oxide layer of 75% Al and 25% Ce", "family": "dipole layers between amorphous silica and largely crystalline hafnia", "design": {"dopant": "Al", "codopant": "Ce", "share": 25}, "added_cations_1e14_per_cm2": {"Al": 5.44, "Ce": 1.81}, "method": "Learned potentials made this structure. NEP89 quenched the two films, and PET-MAD relaxed them, and then, with every mass set to 25 u, melted the middle of the stack at 5000 K, held it at 3200 K for 4.5 ps, cooled it to 1400 K in 9 ps and then to 100 K, and relaxed it. r²SCAN at 500 eV (PAW, Γ point, dipole correction) then relaxed it for up to 12 steps, towards 0.12 eV/Å. Atoms tagged 0 stayed where the potentials put them, and those tagged 2 moved as one body. The undoped stacks' and crystalline oxides' values were calculated beforehand in the DFT code, with the same PAW files. A threshold shift is the vacuum step of a blank, which is the same stack with a layer of HfO₂, less this stack's.", "check_against_measurements": "This method missed its check: for six elements, differences between mean shifts were 0.32 V off, where 0.25 was allowed and predicting no change gives 0.44. That supports a large change's direction, and not its size. The other quantities are unchecked. Measured with Al alone, in other stacks: +40 mV for each 10¹⁴/cm² (Suarez-Segovia et al., IEEE Electron Device Letters), and +0.12 V for 0.56 nm of its oxide (Zheng et al., IEEE Transactions on Electron Devices, 2022). No measured shift was compared for Ce.", "limits": "There is no silicon channel, gate metal or fixed charge, and the layer was put at the interface by hand. The potentials have no explicit long-range electrostatics. PET-MAD's energies favour large dipoles more than r²SCAN's do, so it probably exaggerates differences between layers. The slab's free faces can set its gap. The melt's height is fixed by an assumed volume for each oxide, which the added thickness mostly repeats.", "note": "This is one small glass. Its step scatters from glass to glass by 0.6 to 1.2 V, depending on the layer, so only the mean of many is a prediction. A state's shares are as the DFT code divides it among the atoms, and another division would give other shares.", "zero_of_the_shifts": "The blank only adds HfO₂ to HfO₂, which should shift nothing, yet its vacuum step lies 0.26 ± 0.05 V from that of the stack with no layer, for an unknown cause. So the zero of these shifts is unsure by about that much, and those from the blank were mostly more negative than the measured ones. This layer's mean shift is negative from the blank and positive from the stack with no layer, so the calculation doesn't show which way it moves a threshold.", "threshold_shift_of_all_cells_V": {"mean": -0.021, "standard_error": 0.073, "cells": 122, "mean_from_the_stack_with_no_layer": 0.248}, "r2SCAN": {"vacuum_step_hafnia_less_silica_eV": -1.106, "slab_gap_eV": 1.223, "highest_filled_state_shares": {"O": 0.94, "Si": 0.0, "Hf": 0.05, "Al": 0.0, "Ce": 0.0}, "lowest_empty_state_shares": {"O": 0.03, "Si": 0.0, "Hf": 0.0, "Al": 0.0, "Ce": 0.97}, "threshold_shift_V": -0.233, "largest_force_left_eV_per_angstrom": 0.345, "dopants": {"Al": {"effective_coordination_number": 4.15, "oxygen_bond_angstrom": 1.793, "share_of_its_oxygens_on_Si": 0.41, "share_of_its_oxygens_on_Hf": 0.59}, "Ce": {"effective_coordination_number": 3.96, "oxygen_bond_angstrom": 2.166, "share_of_its_oxygens_on_Si": 0.5, "share_of_its_oxygens_on_Hf": 0.4}}, "Si_O_Si_bridges": 41, "oxygens_on_one_Si": 14, "O_O_bonds": 0}, "structure_from_the_learned_potentials": {"cell_angstrom": [10.5, 10.5, 29.0], "elements": "O Si O O O O Si O O O Si O O O Si O O Si O Si O Si O O O Si O Si Si O Si Si O O O O Si O O O O O Si O O O O O Si Si Si Si O O O O O O O O Si O O Si Si Si O O Si O Si O Hf O O O Hf Hf Hf O O O Hf Hf O O O Hf Hf O O Hf O O O O Hf O O Hf Hf Hf O O O O O O Hf O Hf O O O O O Hf O Hf Hf O Hf O Hf O O O O O O Hf O Hf O O O O O Hf Hf O O O O Al Ce O O O Al O Al O O Al Ce O O O O O O Al O Al", "tags": "101011110110010110111010100010111101110000100001001010100100000101101100222222211122122112121111122112221122211121212121212121212211221212111211111111111111111111111", "positions_angstrom": [[4.335, 7.765, 18.064], [9.276, 6.598, 8.984], [1.04, 10.078, 9.927], [2.996, 5.014, 5.266], [8.134, 2.434, 11.08], [9.384, 8.138, 11.884], [10.163, 4.678, 12.926], [0.163, 10.173, 12.436], [1.563, 6.036, 6.997], [8.695, 6.133, 10.38], [10.448, 0.287, 10.923], [9.256, 2.443, 7.551], [2.486, 1.594, 8.991], [6.4, 0.491, 11.243], [8.118, 1.306, 7.44], [8.942, 0.03, 10.43], [3.387, 4.626, 14.949], [5.619, 5.34, 8.538], [2.97, 0.533, 11.4], [2.54, 0.223, 9.869], [7.063, 2.101, 13.528], [3.418, 9.474, 7.52], [4.478, 2.126, 12.649], [8.483, 7.932, 8.465], [5.733, 10.026, 13.739], [4.455, 5.193, 5.969], [5.246, 6.572, 5.607], [1.819, 4.564, 6.334], [6.802, 9.618, 14.922], [4.248, 5.209, 7.627], [2.958, 2.072, 12.162], [0.934, 3.276, 10.462], [0.652, 5.14, 14.09], [0.238, 4.404, 11.435], [0.328, 7.123, 8.93], [6.832, 6.978, 11.893], [0.25, 8.549, 12.672], [2.476, 3.179, 11.028], [0.644, 3.569, 8.838], [4.739, 2.2, 7.684], [10.146, 8.079, 6.556], [4.772, 8.794, 6.945], [8.445, 6.836, 11.806], [6.522, 4.073, 8.018], [7.016, 1.912, 6.406], [3.622, 9.763, 9.123], [6.17, 6.789, 8.065], [1.885, 2.072, 13.343], [5.922, 2.996, 6.927], [5.887, 7.631, 6.692], [7.644, 1.023, 10.412], [8.675, 8.676, 7.04], [3.659, 7.307, 14.614], [8.685, 10.321, 7.088], [0.266, 1.858, 10.859], [0.257, 4.085, 6.231], [2.465, 3.141, 6.855], [9.193, 3.401, 13.36], [2.119, 8.528, 7.374], [7.323, 1.287, 8.855], [10.026, 3.853, 7.684], [3.101, 0.407, 6.788], [5.366, 3.873, 5.667], [5.931, 5.592, 11.784], [0.922, 7.451, 7.436], [7.797, 3.092, 12.509], [6.919, 4.386, 12.163], [9.201, 5.213, 8.085], [4.398, 5.838, 14.654], [5.444, 5.392, 10.197], [3.167, 1.871, 7.535], [7.318, 8.254, 6.202], [9.637, 2.481, 22.204], [8.282, 9.485, 23.664], [3.031, 5.981, 23.674], [8.282, 5.98, 23.666], [9.65, 5.98, 22.197], [6.98, 4.228, 23.303], [9.65, 9.482, 22.196], [9.325, 5.812, 20.108], [3.84, 4.106, 17.757], [9.228, 1.088, 17.916], [1.735, 7.731, 23.304], [6.987, 7.732, 23.296], [1.266, 3.806, 18.49], [8.223, 0.745, 21.714], [5.832, 2.483, 23.732], [2.223, 3.862, 16.342], [8.134, 7.703, 19.617], [2.974, 4.223, 21.723], [1.174, 1.08, 18.629], [1.727, 0.733, 23.311], [9.202, 4.119, 18.159], [4.166, 9.472, 20.016], [6.859, 6.121, 19.731], [9.064, 5.879, 12.934], [5.405, 9.452, 18.137], [0.579, 2.481, 23.734], [5.502, 4.229, 21.919], [5.438, 2.561, 17.926], [2.876, 4.405, 19.606], [4.397, 5.981, 22.202], [0.254, 4.229, 21.921], [5.842, 5.986, 23.724], [1.612, 9.487, 20.039], [9.428, 9.069, 16.694], [2.986, 7.733, 21.72], [5.501, 0.735, 21.92], [4.385, 2.482, 22.211], [3.777, 2.531, 20.014], [2.88, 0.633, 19.624], [4.18, 5.925, 19.907], [5.843, 9.48, 23.726], [6.792, 2.157, 16.569], [5.512, 7.733, 21.908], [7.071, 7.534, 17.708], [6.98, 0.734, 23.303], [9.456, 2.461, 20.075], [4.397, 9.483, 22.204], [0.237, 9.605, 18.37], [3.023, 2.484, 23.692], [2.727, 7.859, 19.444], [8.224, 4.222, 21.715], [7.878, 4.28, 19.629], [0.59, 5.985, 23.728], [1.623, 6.126, 19.473], [3.031, 9.484, 23.676], [1.289, 5.804, 16.575], [0.253, 0.736, 21.92], [2.972, 0.745, 21.725], [5.539, 6.09, 17.952], [6.066, 9.839, 16.343], [1.729, 4.228, 23.31], [8.274, 2.483, 23.683], [9.353, 6.317, 16.261], [0.264, 7.732, 21.911], [6.739, 2.252, 19.498], [8.237, 7.733, 21.71], [8.164, 0.818, 19.617], [0.006, 5.728, 18.184], [9.4, 9.626, 20.048], [0.589, 9.478, 23.727], [4.872, 5.742, 13.018], [9.826, 7.624, 18.586], [10.459, 2.504, 18.338], [8.773, 2.127, 15.73], [2.629, 2.007, 16.038], [5.434, 5.896, 15.925], [7.452, 8.134, 14.922], [9.741, 9.685, 15.103], [0.18, 0.615, 15.209], [5.839, 1.061, 12.796], [0.064, 2.961, 16.409], [1.694, 8.0, 12.29], [8.281, 7.686, 16.409], [3.554, 8.795, 13.2], [6.42, 4.309, 18.158], [4.409, 0.733, 18.162], [0.006, 8.194, 14.312], [2.665, 10.068, 14.358], [1.764, 8.536, 17.787], [6.973, 9.595, 19.36], [0.282, 6.423, 15.233], [8.187, 0.025, 14.771], [1.83, 1.092, 14.791]]}, "structure_after_r2SCAN": {"cell_angstrom": [10.5, 10.5, 29.0], "elements": "O Si O O O O Si O O O Si O O O Si O O Si O Si O Si O O O Si O Si Si O Si Si O O O O Si O O O O O Si O O O O O Si Si Si Si O O O O O O O O Si O O Si Si Si O O Si O Si O Hf O O O Hf Hf Hf O O O Hf Hf O O O Hf Hf O O Hf O O O O Hf O O Hf Hf Hf O O O O O O Hf O Hf O O O O O Hf O Hf Hf O Hf O Hf O O O O O O Hf O Hf O O O O O Hf Hf O O O O Al Ce O O O Al O Al O O Al Ce O O O O O O Al O Al", "tags": "101011110110010110111010100010111101110000100001001010100100000101101100222222211122122112121111122112221122211121212121212121212211221212111211111111111111111111111", "positions_angstrom": [[4.153, 7.701, 17.5], [9.276, 6.598, 8.984], [0.978, 10.164, 9.942], [2.996, 5.014, 5.266], [8.012, 2.631, 10.931], [9.503, 8.186, 11.648], [10.103, 4.75, 12.791], [0.174, 10.22, 12.463], [1.563, 6.036, 6.997], [8.66, 6.118, 10.357], [10.396, 0.368, 10.961], [9.256, 2.443, 7.551], [2.486, 1.594, 8.991], [6.245, 0.692, 11.135], [8.118, 1.306, 7.44], [8.855, 0.138, 10.586], [3.272, 4.575, 14.39], [5.619, 5.34, 8.538], [2.915, 0.577, 11.42], [2.521, 0.233, 9.877], [6.985, 2.239, 13.366], [3.418, 9.474, 7.52], [4.363, 2.234, 12.707], [8.483, 7.932, 8.465], [5.763, 10.114, 13.501], [4.455, 5.193, 5.969], [5.246, 6.572, 5.607], [1.819, 4.564, 6.334], [6.927, 9.714, 14.579], [4.248, 5.209, 7.627], [2.854, 2.084, 12.245], [0.888, 3.316, 10.452], [0.67, 5.097, 13.926], [0.174, 4.511, 11.306], [0.328, 7.123, 8.93], [6.86, 7.148, 11.749], [0.347, 8.579, 12.488], [2.379, 3.19, 11.114], [0.644, 3.569, 8.838], [4.739, 2.2, 7.684], [10.146, 8.079, 6.556], [4.772, 8.794, 6.945], [8.47, 6.956, 11.719], [6.522, 4.073, 8.018], [7.016, 1.912, 6.406], [3.622, 9.763, 9.123], [6.17, 6.789, 8.065], [1.833, 2.032, 13.503], [5.922, 2.996, 6.927], [5.887, 7.631, 6.692], [7.577, 1.139, 10.411], [8.675, 8.676, 7.04], [3.394, 7.265, 14.461], [8.685, 10.321, 7.088], [0.175, 1.94, 10.915], [0.257, 4.085, 6.231], [2.465, 3.141, 6.855], [9.096, 3.524, 13.203], [2.119, 8.528, 7.374], [7.323, 1.287, 8.855], [10.026, 3.853, 7.684], [3.101, 0.407, 6.788], [5.366, 3.873, 5.667], [5.922, 5.792, 11.669], [0.922, 7.451, 7.436], [7.699, 3.257, 12.369], [6.833, 4.586, 12.199], [9.201, 5.213, 8.085], [4.233, 5.853, 14.343], [5.416, 5.446, 10.152], [3.167, 1.871, 7.535], [7.318, 8.254, 6.202], [9.401, 2.406, 21.614], [8.046, 9.41, 23.075], [2.796, 5.906, 23.085], [8.046, 5.906, 23.076], [9.414, 5.905, 21.608], [6.745, 4.154, 22.714], [9.414, 9.407, 21.606], [9.08, 5.647, 19.499], [3.506, 4.302, 17.21], [8.935, 1.125, 17.309], [1.499, 7.656, 22.714], [6.751, 7.657, 22.706], [0.909, 3.763, 18.067], [7.988, 0.67, 21.124], [5.596, 2.408, 23.142], [1.916, 3.903, 15.663], [7.947, 7.644, 19.04], [2.738, 4.149, 21.133], [0.937, 1.034, 18.162], [1.492, 0.658, 22.722], [8.816, 3.979, 17.472], [3.958, 9.373, 19.472], [6.653, 6.005, 19.177], [9.102, 6.032, 12.878], [5.248, 9.353, 17.636], [0.344, 2.406, 23.144], [5.267, 4.154, 21.33], [4.809, 2.509, 17.308], [2.581, 4.393, 19.04], [4.162, 5.907, 21.612], [0.018, 4.154, 21.331], [5.606, 5.912, 23.134], [1.42, 9.394, 19.438], [9.169, 8.997, 16.26], [2.75, 7.658, 21.13], [5.266, 0.66, 21.33], [4.15, 2.408, 21.621], [3.545, 2.481, 19.306], [2.662, 0.528, 19.066], [3.942, 5.899, 19.383], [5.607, 9.405, 23.136], [6.327, 2.194, 16.012], [5.277, 7.658, 21.318], [6.902, 7.424, 17.183], [6.745, 0.659, 22.713], [9.195, 2.404, 19.485], [4.161, 9.408, 21.614], [0.11, 9.55, 17.741], [2.788, 2.409, 23.102], [2.536, 7.768, 18.876], [7.989, 4.147, 21.126], [7.551, 4.091, 19.051], [0.355, 5.91, 23.138], [1.375, 6.076, 19.009], [2.795, 9.409, 23.086], [1.223, 5.77, 16.259], [0.018, 0.661, 21.331], [2.737, 0.67, 21.135], [5.29, 5.983, 17.56], [6.257, 9.908, 16.03], [1.493, 4.154, 22.721], [8.038, 2.408, 23.093], [9.264, 6.272, 15.818], [0.029, 7.657, 21.321], [6.466, 2.084, 18.902], [8.001, 7.659, 21.12], [7.899, 0.727, 19.04], [-0.257, 5.618, 17.75], [9.2, 9.58, 19.44], [0.354, 9.404, 23.137], [4.749, 6.081, 12.741], [9.694, 7.546, 18.121], [10.249, 2.396, 17.817], [8.31, 2.396, 15.525], [2.868, 2.126, 16.008], [5.354, 5.822, 15.489], [7.407, 8.178, 14.408], [9.812, 9.759, 14.837], [0.599, 0.135, 15.533], [5.725, 1.196, 12.711], [-0.006, 2.85, 15.852], [1.801, 8.125, 12.061], [8.115, 7.598, 15.906], [3.681, 8.758, 13.077], [5.98, 4.128, 17.737], [4.182, 0.551, 17.618], [0.078, 8.177, 14.084], [3.023, 10.143, 14.284], [1.59, 8.408, 17.195], [6.748, 9.46, 18.917], [0.283, 6.52, 14.957], [8.308, 0.135, 14.379], [2.03, 0.958, 14.935]]}, "run_times": ["melt and quench of 2 cells with the learned potential PET-MAD, 64 runs (165 atoms): 2,062 to 5,563 s each on 4 vCPUs (AMD EPYC, Intel Xeon).", "r²SCAN relaxation, 128 runs (165 atoms): 349 to 7,947 s each on 16 vCPUs (AMD EPYC, Intel Xeon).", "HSE06 single point, 4 runs (165 atoms): 695 to 924 s each on 16 vCPUs (AMD EPYC)."]}